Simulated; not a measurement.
{"formula": "Ni6ZnSn", "space_group": "P-6m2", "property": "relaxed structure and formation energy", "method": {"name": "r²SCAN", "program": "dft", "known_error": "On magnetic metals in our tests, it missed measured formation enthalpies by 0.08 eV per atom and volumes by 2% on average. Its competing phases and elements may have used any of our builds. Put on one zero, their energies agreed within 0.13 meV per atom in nine of ten, but about one magnetic run in fifty ended in another state."}, "notes": ["A learned potential took the relaxation's first steps, and DFT finished it. No distortion of lower symmetry was looked for, except any that an order of spins or orbitals brings, so the crystal may be unstable against one.", "The values with spin–orbit coupling rest on a further run, with no atom moved and the spins started along c. All the others leave it out.", "The hull is built from a list of measured and predicted phases of these elements, in the same method. Most of those were relaxed by a learned potential and then loosely by DFT, which in a few left the potential's cell as it was.", "In our tests the cohesive energies of 22 transition metals missed by 0.4 eV per atom on average, and a compound carries its elements' errors in proportion.", "The states at the Fermi level are averaged over about 0.1 eV.", "A label such as Ni1 counts that element's sites, in the structure's order.", "The formation energy is relative to ferromagnetic fcc Ni, hcp Zn and grey Sn.", "Our list of phases has no other structure of this formula, so none was compared.", "r²SCAN puts grey tin, the reference for Sn, about 0.1 eV per atom too far below white tin, the metal (against the real difference in Mehl et al., arXiv:2010.07168). So a metal's formation energy can be about 0.1 eV too high for each Sn atom, as our fit to measured intermetallics also finds, with a wide scatter. That changes its energy above the hull only where elemental Sn is a competing phase."], "caution": "Some of these results are doubtful; see the notes after them.", "structure": {"cell": {"a": 5.161, "c": 4.113}, "sites": [["Ni", "3j", 0.509, 0.491, 0], ["Ni", "3k", 0.8311, 0.1689, 0.5], ["Zn", "1a", 0, 0, 0], ["Sn", "1d", "1/3", "2/3", 0.5]], "relaxed_in": "r²SCAN", "before_relaxation": {"source": "a calculated one from the Alexandria database", "space_group": "P-6m2", "cell": {"a": 5.219, "c": 4.166}, "sites": [["Ni", "3j", 0.5086, 0.4914, 0], ["Ni", "3k", 0.8314, 0.1686, 0.5], ["Zn", "1a", 0, 0, 0], ["Sn", "1d", "1/3", "2/3", 0.5]]}}, "values": {"formation_energy_eV_per_atom": -0.097, "energy_above_hull_meV_per_atom": 33, "cohesive_energy_eV_per_atom": 4.18, "band_gap_eV": 0.0, "states_at_fermi_level_per_eV_per_atom": 0.68, "unenhanced_sommerfeld_coefficient_mJ_per_K2_per_mol_of_atoms": 1.6, "density_g_per_cm3": 9.38, "volume_Å3_per_atom": 11.86, "magnetic_order": "antiferromagnetic", "kind_of_order_is_decided_in_this_method": false, "net_moment_μB_per_formula_unit": 0.0, "formation_energy_with_spin_orbit_eV_per_atom": -0.097, "band_gap_with_spin_orbit_eV": 0.0, "states_at_fermi_level_with_spin_orbit_per_eV_per_atom": 0.69, "dimensions_of_bonding": 3, "is_polar": false, "nearest_neighbours_Å": {"Ni–Ni": 2.44, "Ni–Zn": 2.55, "Ni–Sn": 2.58}, "neighbours": {"Ni1": "8 Ni (2 at 2.44, 4 at 2.51 and 2 at 2.72 Å), 2 Zn at 2.58 Å and 2 Sn at 2.59 Å [anticuboctahedron]", "Ni2": "8 Ni (4 at 2.51, 2 at 2.55 and 2 at 2.61 Å), 2 Zn at 2.55 Å and 2 Sn at 2.58 Å [anticuboctahedron]", "Zn": "12 Ni (6 at 2.55 and 6 at 2.58 Å) [anticuboctahedron]", "Sn": "12 Ni (6 at 2.58 and 6 at 2.59 Å) [anticuboctahedron]"}, "shortest_distances_of_other_pairs_Å": {"Zn–Sn": 3.62}, "lowest_mixture_of_other_formulas": [{"formula": "Ni", "share_of_atoms": 0.438}, {"formula": "Ni3Sn2", "space_group": "Pnma", "share_of_atoms": 0.312, "formation_energy_eV_per_atom": -0.215, "structure_is_from": "the Materials Project"}, {"formula": "NiZn", "space_group": "P4/mmm", "share_of_atoms": 0.25, "formation_energy_eV_per_atom": -0.254, "structure_is_from": "the Materials Project"}], "energy_above_that_mixture_meV_per_atom": 33}, "notes_on_the_results": {"notes": ["The relaxed crystal is itself among the listed phases, one from Alexandria.", "The magnetic order is undecided, since the lowest states are too close to rank with confidence. DFT often gives a metal weak moments that the real one lacks, so this one's may not be real.", "In its magnetic order, a distortion strains the crystal by up to 0.3% and shifts atoms by up to 0.01 Å, which is averaged out in the structure that is given."]}, "run_times": {"relaxation_and_ground_state": ["The learned potential PET-OMat, first guess at the structure, which DFT may not use (8 atoms): 7 s on 4 vCPUs (Intel Xeon).", "r²SCAN single point, 12 runs (8 atoms): from 8 s (441 k-points, light settings) to 40 s (1,200 k-points, spin-polarised) on 4 vCPUs, summing to 4.0 min.", "r²SCAN single point, 6 runs (spin-polarised): from 8 s (16 atoms, 245 k-points, light settings) to 47 s (16 atoms, 600 k-points) on 16 vCPUs (AMD EPYC), summing to 2.2 min.", "r²SCAN relaxation, 2 runs (spin-polarised, 5 steps): 10 s (8 atoms, 441 k-points) and 27 s (16 atoms, 210 k-points) on 16 vCPUs (AMD EPYC).", "r²SCAN single point, 2 runs (8 atoms, 441 k-points, spin-polarised, light settings): 56 s to 7.0 min each on 4 vCPUs (Intel Xeon).", "r²SCAN single point (8 atoms, 441 k-points, spin-polarised, light settings): 2.0 min on 16 vCPUs (AMD EPYC).", "r²SCAN single point with band energies (16 atoms, 600 k-points, bands at 225 k-points, spin-polarised): 89 s on 16 vCPUs (Intel Xeon).", "r²SCAN single point with density of states (16 atoms, 108 k-points, 864-point k-mesh for the density of states, spin-polarised): 46 s on 16 vCPUs (AMD EPYC).", "r²SCAN+SOC single point with density of states (16 atoms, 108 k-points, 864-point k-mesh for the density of states): 2.0 min on 16 vCPUs (AMD EPYC).", "Together these used 3.2 vCPU-hours."]}}